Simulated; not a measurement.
{"formula": "ZnAs2", "space_group": "P2_1/c", "property": "surface energy and band edges", "of": {"face": "(1 0 0)", "termination": "ZnAs, with 2 As at 1.33 Å beneath it as cut"}, "method": {"name": "r²SCAN on a slab", "program": "dft", "known_error": "In our r²SCAN tests on ten faces, ionisation energies were 0.8 eV too low on average and up to 1.7 (MgO and ZnO), and seven faces' affinities 0.4 eV off on average and up to 1.2; the surface energy is untested."}, "notes": ["The cut breaks 6.5 Zn–As (2.45 Å) bonds per nm², for the two new faces together.", "The slab is bare and stoichiometric. A learned potential (PET-OMat) chose its cut and starting positions, from which r²SCAN relaxed it, with its middle held. A reconstruction may have been missed."], "values": {"surface_energy_J_per_m2": 0.42, "ionisation_energy_eV": 4.46, "electron_affinity_eV": 3.95, "gap_at_face_eV": 0.52, "tensile_surface_stress_averaged_over_directions_N_per_m": -0.1, "outer_atoms_move_out_from_slab_middle_A": {"As": 0.16, "Zn": -0.41}}, "structure": {"cell": {"a": 9.274, "b": 7.69, "c": 8.015, "beta": 102.48}, "sites": [["Zn", "4e", 0.0817, 0.2493, 0.3946], ["Zn", "4e", 0.3888, 0.6002, 0.2232], ["As", "4e", 0.067, 0.7442, 0.8924], ["As", "4e", 0.2377, 0.5127, 0.4329], ["As", "4e", 0.2434, 0.5082, 0.9364], ["As", "4e", 0.3852, 0.5759, 0.7194]], "relaxed_in": "r²SCAN", "starting_structure": "a measured one from the Crystallography Open Database", "slab": {"atoms": 72, "thickness_A": 27.2, "surface_cell": {"a": 7.69, "b": 8.01, "gamma": 90.0}}}, "ground_state": {"method": "r²SCAN", "program": "dft", "energy_above_hull_meV_per_atom": 0, "magnetic_order": "none"}, "notes_on_the_results": {"notes": ["A calculation of the band edges in HSE06 failed.", "The remaining notes are on the crystal's structure and ground state.", "At its size, the gap in r²SCAN is typically 20 to 40% too narrow, by our tests, and can be under half the real one."]}, "run_times": {"this_property": ["The learned potential PET-OMat, first guess at the structure, which DFT may not use (24 atoms): 9 s on 4 vCPUs (AMD EPYC).", "The learned potential PET-OMat, screening and relaxations of candidate slabs, 4 runs: from 1.8 min (at most 128 atoms, 1 face) to 6.9 min (at most 128 atoms, 14 faces) on 16 vCPUs (AMD EPYC), summing to 13 min.", "r²SCAN relaxation in a fixed cell, 8 runs (cell with vacuum): from 26 s (48 atoms, 9 k-points, 4 steps) to 1.9 min (72 atoms, 9 k-points, 6 steps) on 16 vCPUs, summing to 7.5 min.", "r²SCAN single point, 15 runs: from 19 s (48 atoms, 6 k-points, cell with vacuum) to 2.3 min (72 atoms, 16 k-points, cell with vacuum) on 16 vCPUs (AMD EPYC), summing to 11 min.", "r²SCAN single point with band energies, 4 runs (72 atoms, cell with vacuum): from 1.9 min (16 k-points, bands at 16 k-points) to 3.1 min (16 k-points, bands at 14 k-points) on 16 vCPUs, summing to 9.5 min.", "r²SCAN single point with band energies, 2 runs (24 atoms, bands at 1 k-point): 19 s (30 k-points) and 23 s (36 k-points) on 4 vCPUs (AMD EPYC).", "HSE06 single point with band energies (24 atoms, 30 k-points, bands at 2 k-points): 48 s on 32 vCPUs (AMD EPYC).", "HSE06 single point, unfinished (48 atoms, 6 k-points, cell with vacuum): 6.0 h on 16 vCPUs (AMD EPYC).", "HSE06 single point, 3 runs (48 atoms, cell with vacuum): from 19 min (4 k-points) to 31 min (6 k-points) on 32 vCPUs (AMD EPYC), summing to 80 min.", "Together these used 150 vCPU-hours.", "These runs were for 4 cuts of its faces together."]}}